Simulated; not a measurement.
{"material": "amorphous Si₀.₇Ca₀.₃O₁.₇ on GaAs", "family": "amorphous insulators on silicon, germanium and other cubic channels", "design": {"channel": "GaAs", "host": "Si", "guest": "Ca", "share": 0.3, "nitrogen": 0}, "what": "one periodic stack of amorphous Si₀.₇Ca₀.₃O₁.₇ and GaAs(001), with two interfaces", "formula": "Ca16Ga48As40O102Si37", "method": "A stack is periodic, with two abrupt interfaces on GaAs(001), and has no native oxide, interlayer, hydrogen or fixed charge. Both of the channel's faces end in Ga. The insulator has just enough extra anions to take the electrons of the faces' cut bonds. The insulator was melted and quenched between the faces by the learned potential PET-MAD, with every mass set to 25 u, under restraints that keep the channel whole, its back bonds free of anions, the anions apart and the film unpolarised. Then r²SCAN relaxed it for up to about eight steps at one k-point, with the channel's inner planes held, and lined up the two sides by the potentials at their atoms. The insulator's edges are medians over 6 cells of the glass alone, which PET-MAD quenched and r²SCAN relaxed. They are from PBE0 with 1/ε∞ of exact exchange, in one snapshot of PET-MAD's zero-point and 300 K vibrations. The channel's edges are HSE06's at r²SCAN's lattice, with the valence edge raised as spin–orbit coupling raises r²SCAN's. The code is our DFT code, but for the channel's lattice and spin–orbit shift and the glass's ε∞, which are VASP's.", "check_against_measurements": {"summary": "This method failed its check, against internal photoemission from one group on 12 channels and photoemission from seven groups on silicon. Between channels, a change in the insulator's conduction edge over the channel's valence edge was 0.68 eV off (root mean square), where 0.5 was allowed and predicting no change gives 0.70. A change of insulator was 0.69 eV off for electrons, against 0.64, and 0.87 for holes, against 0.92. Without silica, both were about twice as far off as predicting no change. Against internal photoemission, the conduction edges of insulators other than silica lay 0.5 eV too low on silicon, on average, and 0.5 eV too high on germanium. Barriers for holes were 0.7 eV too high on average, and Al₂O₃'s and HfO₂'s on silicon 0.9 to 2.3 eV too high. Nine of the alloy channels weren't compared, SiGe among them. The channel's gap, which the barrier for electrons subtracts, is unchecked, as are the density, the permittivity and the bonds.", "properties": {}}, "caveats": ["The potential feels no long-range field, and it sets where the ions near the interface end up, and so the interface's dipole. Melting eight pairs again in r²SCAN moved their mean barriers by up to 0.7 eV, and the standard errors leave that out.", "A stack has a gap if r²SCAN gives it over 0.3 eV at its one k-point. The others are averaged in, and the mean is unsound if they are the majority.", "By our own rule, a cell is partly crystallised if its cations' strongest Bragg peak is over half a perfect crystal's. Glassy ones have 0.15 to 0.4 of it, and some lie between.", "The hybrid's gaps of these glasses can miss those of real films by about 2 eV either way. Silica's is 9.9 eV against a measured 8.9 (Afanas'ev and Stesmans, 2000)."], "this_stack": {"electron_barrier_ev": 2.553, "hole_barrier_ev": 4.439, "r2scan_gap_at_one_k_point_ev": 1.867}, "mean_of_all_stacks": {"electron_barrier_ev": 2.799, "hole_barrier_ev": 4.192, "percent_with_a_gap": 100.0}, "partly_crystallised": false, "strongest_bragg_peak_of_the_cations": 0.176, "mean_atom_of_the_channel_faces": {"bonds_to_insulator_anions": 1.875, "bonds_to_insulator_cations": 0.062, "bonds_along_the_face": 0.0, "share_with_under_four_bonds": 0.125}, "largest_force_left_ev_angstrom": 0.346, "quench_ps": 13.8, "structure_from_learned_potential": {"lattice_angstrom": [[11.336, 0.0, 0.0], [0.0, 11.336, 0.0], [0.0, 0.0, 35.732]], "sites_fractional": [["Ga", 0.0081, 0.0056, 0.4027], ["Ga", 0.2113, 0.2263, 0.4001], ["Ga", 0.9834, 0.4935, 0.3956], ["Ga", 0.2689, 0.7565, 0.3978], ["Ga", 0.4597, 0.9812, 0.398], ["Ga", 0.7813, 0.2806, 0.3955], ["Ga", 0.5417, 0.5323, 0.3925], ["Ga", 0.7288, 0.73, 0.382], ["As", 0.1205, 0.3753, 0.3586], ["As", 0.3644, 0.1295, 0.3588], ["As", 0.123, 0.8711, 0.3599], ["As", 0.3852, 0.6299, 0.3569], ["As", 0.6312, 0.3748, 0.356], ["As", 0.8831, 0.1267, 0.3599], ["As", 0.6149, 0.8873, 0.3576], ["As", 0.883, 0.627, 0.3516], ["Ga", 0.0005, 0.2504, 0.3175], ["Ga", 0.2459, 0.9984, 0.319], ["Ga", 0.0072, 0.7572, 0.3161], ["Ga", 0.2529, 0.5007, 0.3191], ["Ga", 0.4979, 0.2495, 0.3186], ["Ga", 0.7537, 0.0068, 0.3188], ["Ga", 0.5007, 0.7533, 0.3159], ["Ga", 0.7501, 0.4985, 0.3155], ["As", 0.125, 0.125, 0.2776], ["As", 0.375, 0.375, 0.2776], ["As", 0.125, 0.625, 0.2776], ["As", 0.375, 0.875, 0.2776], ["As", 0.625, 0.125, 0.2776], ["As", 0.875, 0.375, 0.2776], ["As", 0.625, 0.625, 0.2776], ["As", 0.875, 0.875, 0.2776], ["Ga", 0.0, 0.0, 0.2379], ["Ga", 0.25, 0.25, 0.2379], ["Ga", 0.0, 0.5, 0.2379], ["Ga", 0.25, 0.75, 0.2379], ["Ga", 0.5, 0.0, 0.2379], ["Ga", 0.75, 0.25, 0.2379], ["Ga", 0.5, 0.5, 0.2379], ["Ga", 0.75, 0.75, 0.2379], ["As", 0.125, 0.375, 0.1983], ["As", 0.375, 0.125, 0.1983], ["As", 0.125, 0.875, 0.1983], ["As", 0.375, 0.625, 0.1983], ["As", 0.625, 0.375, 0.1983], ["As", 0.875, 0.125, 0.1983], ["As", 0.625, 0.875, 0.1983], ["As", 0.875, 0.625, 0.1983], ["Ga", 0.0, 0.25, 0.1586], ["Ga", 0.25, 0.0, 0.1586], ["Ga", 0.0, 0.75, 0.1586], ["Ga", 0.25, 0.5, 0.1586], ["Ga", 0.5, 0.25, 0.1586], ["Ga", 0.75, 0.0, 0.1586], ["Ga", 0.5, 0.75, 0.1586], ["Ga", 0.75, 0.5, 0.1586], ["As", 0.125, 0.125, 0.119], ["As", 0.375, 0.375, 0.119], ["As", 0.125, 0.625, 0.119], ["As", 0.375, 0.875, 0.119], ["As", 0.625, 0.125, 0.119], ["As", 0.875, 0.375, 0.119], ["As", 0.625, 0.625, 0.119], ["As", 0.875, 0.875, 0.119], ["Ga", 0.0026, 0.9998, 0.0784], ["Ga", 0.2553, 0.2454, 0.0801], ["Ga", 0.0041, 0.495, 0.0798], ["Ga", 0.2525, 0.7527, 0.0781], ["Ga", 0.4976, 0.0011, 0.0765], ["Ga", 0.7478, 0.2531, 0.0782], ["Ga", 0.4988, 0.5038, 0.0807], ["Ga", 0.7504, 0.7525, 0.0797], ["As", 0.1285, 0.3628, 0.0405], ["As", 0.369, 0.1279, 0.0362], ["As", 0.1335, 0.8796, 0.0386], ["As", 0.3913, 0.6325, 0.0379], ["As", 0.619, 0.3846, 0.0407], ["As", 0.8797, 0.1313, 0.0404], ["As", 0.6321, 0.876, 0.0375], ["As", 0.8889, 0.6335, 0.0422], ["Ga", 0.0232, 0.2224, 0.9972], ["Ga", 0.2266, 0.0219, 0.9934], ["Ga", 0.9918, 0.7734, 0.0003], ["Ga", 0.2441, 0.5102, 0.0098], ["Ga", 0.4975, 0.2559, 0.9992], ["Ga", 0.7811, 0.9873, 0.0012], ["Ga", 0.538, 0.7373, 0.9941], ["Ga", 0.7466, 0.5236, 0.0088], ["Si", 0.372, 0.0498, 0.5441], ["Si", 0.9693, 0.9693, 0.6026], ["Ca", 0.6146, 0.5802, 0.737], ["O", 0.9194, 0.7459, 0.7149], ["Si", 0.5262, 0.864, 0.5649], ["Si", 0.9684, 0.6265, 0.7295], ["O", 0.5254, 0.7875, 0.6037], ["O", 0.8929, 0.6221, 0.6281], ["O", 0.7275, 0.2098, 0.4375], ["O", 0.9542, 0.4016, 0.6477], ["O", 0.4343, 0.0048, 0.5038], ["Si", 0.6394, 0.1149, 0.9509], ["Si", 0.1221, 0.4464, 0.525], ["O", 0.1789, 0.088, 0.7827], ["Ca", 0.8966, 0.5547, 0.864], ["Si", 0.0694, 0.9988, 0.7778], ["O", 0.2493, 0.3361, 0.4359], ["O", 0.8467, 0.0083, 0.581], ["O", 0.006, 0.5273, 0.9217], ["O", 0.6986, 0.1186, 0.8119], ["Si", 0.8394, 0.6992, 0.5343], ["O", 0.2045, 0.7917, 0.7079], ["O", 0.89, 0.8846, 0.9839], ["Ca", 0.0907, 0.2376, 0.7482], ["O", 0.3022, 0.9589, 0.9539], ["Ca", 0.5375, 0.5568, 0.8572], ["O", 0.5274, 0.5705, 0.5007], ["O", 0.6332, 0.965, 0.558], ["O", 0.4472, 0.9419, 0.8953], ["O", 0.7785, 0.7957, 0.5614], ["O", 0.598, 0.4399, 0.9399], ["O", 0.4143, 0.376, 0.4945], ["O", 0.8842, 0.5392, 0.7537], ["Si", 0.703, 0.2577, 0.4782], ["O", 0.0752, 0.7877, 0.4746], ["Ca", 0.6243, 0.1723, 0.5781], ["Si", 0.8867, 0.5246, 0.6613], ["Ca", 0.1543, 0.7799, 0.8546], ["O", 0.8615, 0.3768, 0.8961], ["Si", 0.4455, 0.8663, 0.8567], ["O", 0.5021, 0.3693, 0.8784], ["O", 0.0513, 0.9837, 0.4973], ["O", 0.7693, 0.9105, 0.6574], ["Si", 0.4855, 0.1075, 0.4763], ["O", 0.3562, 0.1758, 0.4715], ["Ca", 0.234, 0.9767, 0.465], ["Si", 0.5915, 0.6287, 0.5357], ["Si", 0.9194, 0.4178, 0.9344], ["O", 0.7696, 0.9073, 0.8333], ["Si", 0.1029, 0.651, 0.4617], ["O", 0.975, 0.8642, 0.8707], ["O", 0.4745, 0.7993, 0.9533], ["O", 0.2683, 0.5076, 0.788], ["Si", 0.1304, 0.5386, 0.7937], ["O", 0.1333, 0.097, 0.4217], ["O", 0.1211, 0.6659, 0.6075], ["O", 0.001, 0.0408, 0.7403], ["O", 0.4385, 0.2901, 0.9524], ["O", 0.7605, 0.0396, 0.951], ["Si", 0.0872, 0.426, 0.6687], ["O", 0.5217, 0.6323, 0.653], ["Ca", 0.9514, 0.9327, 0.6887], ["Ca", 0.3523, 0.9843, 0.7885], ["O", 0.1225, 0.561, 0.4976], ["Ca", 0.7044, 0.7306, 0.6604], ["O", 0.9242, 0.922, 0.4388], ["Si", 0.5314, 0.3277, 0.9195], ["Si", 0.11, 0.6256, 0.9353], ["O", 0.4441, 0.9039, 0.7399], ["O", 0.5004, 0.5752, 0.7931], ["O", 0.0752, 0.6076, 0.8274], ["O", 0.7139, 0.5955, 0.8963], ["Ca", 0.7991, 0.5483, 0.4584], ["O", 0.0569, 0.4198, 0.7832], ["O", 0.9922, 0.0521, 0.6372], ["O", 0.677, 0.1225, 0.6352], ["Si", 0.7753, 0.9342, 0.5496], ["O", 0.6416, 0.1859, 0.99], ["Ca", 0.8102, 0.1171, 0.7564], ["O", 0.968, 0.0036, 0.8099], ["O", 0.0384, 0.7368, 0.9532], ["O", 0.8738, 0.7426, 0.4927], ["O", 0.6549, 0.6288, 0.975], ["O", 0.0715, 0.9696, 0.5709], ["Si", 0.4836, 0.6468, 0.6108], ["Si", 0.9511, 0.879, 0.4816], ["O", 0.4894, 0.7364, 0.8603], ["O", 0.8937, 0.2957, 0.7566], ["O", 0.9937, 0.5904, 0.4381], ["O", 0.344, 0.6133, 0.6042], ["O", 0.8105, 0.4904, 0.9587], ["O", 0.8301, 0.269, 0.5768], ["Si", 0.3778, 0.5919, 0.7715], ["O", 0.8369, 0.4299, 0.8175], ["Si", 0.7105, 0.0351, 0.6697], ["Ca", 0.3997, 0.7477, 0.6968], ["O", 0.6023, 0.003, 0.6985], ["O", 0.614, 0.77, 0.7165], ["Si", 0.4342, 0.9296, 0.9398], ["O", 0.3979, 0.9256, 0.5665], ["Ca", 0.7672, 0.2329, 0.8635], ["O", 0.6687, 0.9433, 0.7667], ["O", 0.987, 0.3992, 0.5326], ["O", 0.5276, 0.055, 0.4376], ["Si", 0.0882, 0.0539, 0.5352], ["Si", 0.9106, 0.2762, 0.5402], ["O", 0.3471, 0.8839, 0.4195], ["Ca", 0.9524, 0.9703, 0.929], ["O", 0.8371, 0.9481, 0.5094], ["O", 0.5941, 0.1801, 0.4967], ["O", 0.0147, 0.1744, 0.5391], ["O", 0.8127, 0.1049, 0.6932], ["O", 0.5264, 0.0286, 0.9554], ["O", 0.3025, 0.7209, 0.7736], ["O", 0.5312, 0.949, 0.8265], ["O", 0.1855, 0.485, 0.5646], ["O", 0.3158, 0.885, 0.8386], ["O", 0.1831, 0.4737, 0.6391], ["Si", 0.1862, 0.7631, 0.7503], ["Si", 0.8977, 0.961, 0.8486], ["O", 0.4758, 0.4758, 0.4341], ["O", 0.5564, 0.5784, 0.5768], ["Si", 0.9851, 0.697, 0.6017], ["O", 0.7664, 0.5362, 0.6821], ["O", 0.1227, 0.8618, 0.7766], ["O", 0.1279, 0.3301, 0.6963], ["O", 0.4346, 0.1581, 0.5625], ["O", 0.0973, 0.635, 0.7541], ["O", 0.6649, 0.6249, 0.4144], ["O", 0.6267, 0.2103, 0.916], ["O", 0.7343, 0.6022, 0.5275], ["O", 0.1845, 0.6641, 0.9006], ["O", 0.9649, 0.8304, 0.6153], ["O", 0.2322, 0.0646, 0.5309], ["O", 0.8783, 0.072, 0.8759], ["O", 0.9718, 0.321, 0.9613], ["O", 0.819, 0.2614, 0.5045], ["O", 0.181, 0.5586, 0.9682], ["Si", 0.3002, 0.3098, 0.4768], ["Ca", 0.8672, 0.208, 0.6376], ["Si", 0.5159, 0.4534, 0.4756], ["O", 0.1963, 0.3367, 0.5071], ["Si", 0.6646, 0.981, 0.8124], ["Si", 0.2125, 0.557, 0.6026], ["O", 0.9532, 0.6603, 0.5587], ["O", 0.2177, 0.6602, 0.4355], ["O", 0.0104, 0.5475, 0.69], ["O", 0.5529, 0.7663, 0.5326], ["Si", 0.6893, 0.5469, 0.9368], ["O", 0.8612, 0.4077, 0.4158], ["Si", 0.5825, 0.9036, 0.7315], ["O", 0.6511, 0.3957, 0.4772], ["O", 0.0954, 0.0974, 0.9743], ["O", 0.4132, 0.5781, 0.728], ["Si", 0.9071, 0.4155, 0.7796]]}, "structure_after_r2scan": {"lattice_angstrom": [[11.336, 0.0, 0.0], [0.0, 11.336, 0.0], [0.0, 0.0, 35.732]], "sites_fractional": [["Ga", 0.0037, 0.0001, 0.4029], ["Ga", 0.2076, 0.22, 0.4001], ["Ga", 0.9779, 0.4865, 0.3962], ["Ga", 0.2638, 0.7513, 0.3987], ["Ga", 0.456, 0.9739, 0.3984], ["Ga", 0.7747, 0.2752, 0.3954], ["Ga", 0.5373, 0.5263, 0.3922], ["Ga", 0.7249, 0.7263, 0.3834], ["As", 0.1182, 0.3714, 0.3592], ["As", 0.3632, 0.126, 0.3597], ["As", 0.1206, 0.8678, 0.3603], ["As", 0.3816, 0.6268, 0.3576], ["As", 0.6288, 0.3722, 0.3553], ["As", 0.8802, 0.1233, 0.3603], ["As", 0.6127, 0.8835, 0.3581], ["As", 0.8804, 0.6247, 0.3528], ["Ga", 0.9982, 0.248, 0.3176], ["Ga", 0.2447, 0.9966, 0.3192], ["Ga", 0.0045, 0.7547, 0.3163], ["Ga", 0.2502, 0.4981, 0.3191], ["Ga", 0.4953, 0.2466, 0.3185], ["Ga", 0.7517, 0.0041, 0.3187], ["Ga", 0.4984, 0.7506, 0.3162], ["Ga", 0.7487, 0.4972, 0.3156], ["As", 0.125, 0.125, 0.2776], ["As", 0.375, 0.375, 0.2776], ["As", 0.125, 0.625, 0.2776], ["As", 0.375, 0.875, 0.2776], ["As", 0.625, 0.125, 0.2776], ["As", 0.875, 0.375, 0.2776], ["As", 0.625, 0.625, 0.2776], ["As", 0.875, 0.875, 0.2776], ["Ga", 0.0, 0.0, 0.2379], ["Ga", 0.25, 0.25, 0.2379], ["Ga", 0.0, 0.5, 0.2379], ["Ga", 0.25, 0.75, 0.2379], ["Ga", 0.5, 0.0, 0.2379], ["Ga", 0.75, 0.25, 0.2379], ["Ga", 0.5, 0.5, 0.2379], ["Ga", 0.75, 0.75, 0.2379], ["As", 0.125, 0.375, 0.1983], ["As", 0.375, 0.125, 0.1983], ["As", 0.125, 0.875, 0.1983], ["As", 0.375, 0.625, 0.1983], ["As", 0.625, 0.375, 0.1983], ["As", 0.875, 0.125, 0.1983], ["As", 0.625, 0.875, 0.1983], ["As", 0.875, 0.625, 0.1983], ["Ga", 0.0, 0.25, 0.1586], ["Ga", 0.25, 0.0, 0.1586], ["Ga", 0.0, 0.75, 0.1586], ["Ga", 0.25, 0.5, 0.1586], ["Ga", 0.5, 0.25, 0.1586], ["Ga", 0.75, 0.0, 0.1586], ["Ga", 0.5, 0.75, 0.1586], ["Ga", 0.75, 0.5, 0.1586], ["As", 0.125, 0.125, 0.119], ["As", 0.375, 0.375, 0.119], ["As", 0.125, 0.625, 0.119], ["As", 0.375, 0.875, 0.119], ["As", 0.625, 0.125, 0.119], ["As", 0.875, 0.375, 0.119], ["As", 0.625, 0.625, 0.119], ["As", 0.875, 0.875, 0.119], ["Ga", 0.0022, 0.999, 0.0797], ["Ga", 0.2473, 0.2534, 0.0791], ["Ga", 0.0015, 0.4979, 0.0792], ["Ga", 0.2528, 0.7508, 0.078], ["Ga", 0.498, 0.0026, 0.076], ["Ga", 0.7472, 0.25, 0.0778], ["Ga", 0.498, 0.5013, 0.0791], ["Ga", 0.7472, 0.7524, 0.0804], ["As", 0.122, 0.3725, 0.0362], ["As", 0.3619, 0.1297, 0.0376], ["As", 0.1313, 0.88, 0.04], ["As", 0.3846, 0.6289, 0.0356], ["As", 0.6152, 0.3754, 0.0384], ["As", 0.8763, 0.121, 0.0406], ["As", 0.633, 0.8729, 0.0366], ["As", 0.8802, 0.6331, 0.0428], ["Ga", 0.0171, 0.2168, 0.9988], ["Ga", 0.2255, 0.0204, 0.9956], ["Ga", 0.9933, 0.768, 0.0025], ["Ga", 0.2421, 0.5134, 0.0005], ["Ga", 0.4868, 0.248, 0.9969], ["Ga", 0.7896, 0.9699, 0.9994], ["Ga", 0.536, 0.7311, 0.9948], ["Ga", 0.7419, 0.5184, 0.009], ["Si", 0.3635, 0.0374, 0.5453], ["Si", 0.9599, 0.9543, 0.6027], ["Ca", 0.5531, 0.5643, 0.716], ["O", 0.8779, 0.7289, 0.7089], ["Si", 0.5168, 0.8508, 0.5665], ["Si", 0.9315, 0.6142, 0.7261], ["O", 0.5153, 0.7709, 0.605], ["O", 0.8817, 0.6051, 0.625], ["O", 0.7159, 0.204, 0.437], ["O", 0.9427, 0.3852, 0.646], ["O", 0.4281, 0.9939, 0.5055], ["Si", 0.6335, 0.1016, 0.9491], ["Si", 0.1164, 0.4348, 0.5257], ["O", 0.1506, 0.0785, 0.7854], ["Ca", 0.9078, 0.5445, 0.87], ["Si", 0.0374, 0.9951, 0.7792], ["O", 0.2438, 0.3265, 0.4373], ["O", 0.8356, 0.9958, 0.5827], ["O", 0.0054, 0.4768, 0.933], ["O", 0.6621, 0.1098, 0.8096], ["Si", 0.8283, 0.6898, 0.5335], ["O", 0.146, 0.8135, 0.7084], ["O", 0.9062, 0.878, 0.9779], ["Ca", 0.059, 0.233, 0.751], ["O", 0.3124, 0.9566, 0.9588], ["Ca", 0.5589, 0.5431, 0.8472], ["O", 0.5206, 0.5645, 0.4984], ["O", 0.6237, 0.9523, 0.5598], ["O", 0.3927, 0.8941, 0.8935], ["O", 0.769, 0.7842, 0.5619], ["O", 0.5768, 0.451, 0.9375], ["O", 0.4082, 0.3693, 0.4953], ["O", 0.8527, 0.5272, 0.7512], ["Si", 0.6966, 0.2474, 0.4784], ["O", 0.0637, 0.7749, 0.4779], ["Ca", 0.6133, 0.1645, 0.5776], ["Si", 0.8694, 0.5067, 0.6574], ["Ca", 0.1225, 0.7801, 0.856], ["O", 0.8506, 0.3655, 0.8947], ["Si", 0.4213, 0.8358, 0.8532], ["O", 0.5333, 0.3524, 0.8742], ["O", 0.0437, 0.9755, 0.4969], ["O", 0.7551, 0.9086, 0.6595], ["Si", 0.48, 0.0962, 0.4778], ["O", 0.3514, 0.1661, 0.4737], ["Ca", 0.2281, 0.9715, 0.4644], ["Si", 0.5807, 0.6179, 0.5348], ["Si", 0.8974, 0.3834, 0.9361], ["O", 0.7446, 0.9081, 0.8361], ["Si", 0.0961, 0.6414, 0.4629], ["O", 0.9615, 0.892, 0.872], ["O", 0.4793, 0.7914, 0.9528], ["O", 0.2337, 0.5065, 0.7805], ["Si", 0.0987, 0.5388, 0.7902], ["O", 0.1285, 0.0915, 0.4222], ["O", 0.1114, 0.654, 0.6077], ["O", 0.9776, 0.0364, 0.7403], ["O", 0.4375, 0.2821, 0.9486], ["O", 0.7586, 0.0334, 0.9519], ["Si", 0.0705, 0.4148, 0.6694], ["O", 0.5269, 0.6036, 0.6519], ["Ca", 0.9432, 0.9228, 0.689], ["Ca", 0.33, 0.9866, 0.7914], ["O", 0.1187, 0.5495, 0.4985], ["Ca", 0.7013, 0.7279, 0.6624], ["O", 0.9192, 0.9128, 0.4387], ["Si", 0.5366, 0.3255, 0.9183], ["Si", 0.1055, 0.5819, 0.9381], ["O", 0.4178, 0.9173, 0.7396], ["O", 0.4666, 0.5655, 0.7797], ["O", 0.0561, 0.611, 0.8248], ["O", 0.7208, 0.5914, 0.897], ["Ca", 0.7904, 0.5407, 0.4573], ["O", 0.0232, 0.419, 0.7837], ["O", 0.9855, 0.0371, 0.6372], ["O", 0.6615, 0.1164, 0.6353], ["Si", 0.7658, 0.9228, 0.5506], ["O", 0.6086, 0.1436, 0.9914], ["Ca", 0.7813, 0.1071, 0.7558], ["O", 0.9294, 0.0123, 0.8085], ["O", 0.0735, 0.6609, 0.9747], ["O", 0.858, 0.7348, 0.4919], ["O", 0.6572, 0.6258, 0.9752], ["O", 0.0592, 0.9527, 0.5703], ["Si", 0.4774, 0.6284, 0.6114], ["Si", 0.9429, 0.8692, 0.4815], ["O", 0.4811, 0.711, 0.8539], ["O", 0.8607, 0.287, 0.7616], ["O", 0.9872, 0.5809, 0.4396], ["O", 0.335, 0.5983, 0.6076], ["O", 0.7939, 0.4668, 0.959], ["O", 0.8198, 0.2582, 0.5758], ["Si", 0.3397, 0.59, 0.7621], ["O", 0.8059, 0.439, 0.8192], ["Si", 0.6971, 0.0343, 0.6707], ["Ca", 0.349, 0.7765, 0.699], ["O", 0.5934, 0.0084, 0.7021], ["O", 0.5712, 0.7718, 0.7114], ["Si", 0.4282, 0.9141, 0.9367], ["O", 0.3894, 0.914, 0.5684], ["Ca", 0.729, 0.2455, 0.8599], ["O", 0.642, 0.9222, 0.7683], ["O", 0.9815, 0.3865, 0.5332], ["O", 0.5217, 0.0439, 0.4393], ["Si", 0.0794, 0.0408, 0.5355], ["Si", 0.9035, 0.2642, 0.5397], ["O", 0.342, 0.8785, 0.4202], ["Ca", 0.9442, 0.0199, 0.9277], ["O", 0.8309, 0.9388, 0.511], ["O", 0.5899, 0.1682, 0.4983], ["O", 0.0067, 0.1614, 0.541], ["O", 0.8014, 0.1067, 0.6923], ["O", 0.5307, 0.0148, 0.9352], ["O", 0.267, 0.7219, 0.7653], ["O", 0.505, 0.9363, 0.8285], ["O", 0.1777, 0.4731, 0.5658], ["O", 0.2951, 0.8498, 0.832], ["O", 0.1685, 0.4617, 0.6405], ["Si", 0.14, 0.766, 0.7498], ["Si", 0.8693, 0.9736, 0.8495], ["O", 0.4751, 0.4573, 0.4329], ["O", 0.5413, 0.5637, 0.5751], ["Si", 0.9752, 0.6837, 0.6003], ["O", 0.7479, 0.5156, 0.6773], ["O", 0.0787, 0.8538, 0.78], ["O", 0.1064, 0.3233, 0.6992], ["O", 0.4242, 0.146, 0.5641], ["O", 0.0576, 0.6351, 0.7515], ["O", 0.6579, 0.6196, 0.4148], ["O", 0.6398, 0.2175, 0.921], ["O", 0.724, 0.5914, 0.5283], ["O", 0.1014, 0.6493, 0.8994], ["O", 0.9523, 0.8155, 0.6156], ["O", 0.2237, 0.0511, 0.5325], ["O", 0.8455, 0.0893, 0.8741], ["O", 0.9259, 0.267, 0.9594], ["O", 0.8159, 0.2481, 0.5034], ["O", 0.229, 0.5177, 0.9508], ["Si", 0.2951, 0.3002, 0.4779], ["Ca", 0.8582, 0.1926, 0.6354], ["Si", 0.5105, 0.4429, 0.4751], ["O", 0.1918, 0.3247, 0.5087], ["Si", 0.6367, 0.9707, 0.813], ["Si", 0.2027, 0.5441, 0.604], ["O", 0.9453, 0.6521, 0.5569], ["O", 0.2107, 0.6573, 0.437], ["O", 0.9873, 0.5351, 0.6884], ["O", 0.5423, 0.7558, 0.5335], ["Si", 0.6836, 0.5435, 0.9366], ["O", 0.8559, 0.4001, 0.4164], ["Si", 0.5567, 0.9016, 0.7312], ["O", 0.6449, 0.3852, 0.4796], ["O", 0.0995, 0.0996, 0.9749], ["O", 0.3559, 0.5854, 0.7171], ["Si", 0.8728, 0.4136, 0.781]]}, "definitions": "The barrier for holes is the channel's valence edge less the insulator's, and that for electrons is the insulator's conduction edge less the channel's. By our own rule, the glass's valence edge passes over one filled level for every 20 anions, which in oxides usually puts it 0.2 to 0.7 eV under the highest, and with nitrogen can put it further. Its conduction edge passes over up to as many empty levels that are spread over fewer than ten atoms.", "run_times": ["r²SCAN and HSE06 on the channel's crystal in our DFT code (8 atoms): 46 s on 16 vCPUs (Intel Xeon).", "melt, quench and vibrations of the glass with PET-MAD, 6 runs (116 atoms): 2,373 to 3,043 s each on 4 vCPUs (AMD EPYC).", "r²SCAN relaxation of the glass in our DFT code, 6 runs (116 atoms): 282 to 1,093 s each on 16 vCPUs (AMD EPYC, Intel Xeon).", "levels of the glass in our DFT code, once with HSE06 and twice with dielectric-dependent PBE0, 6 runs (116 atoms): 269 to 482 s each on 16 vCPUs (AMD EPYC, Intel Xeon).", "melt and quench of the insulator on the channel with PET-MAD, 10 runs (243 atoms): 839 to 1,523 s each on 16 vCPUs (AMD EPYC, Intel Xeon).", "r²SCAN relaxation of the stack in our DFT code, 10 runs (243 atoms): 170 to 645 s each on 16 vCPUs (AMD EPYC, Intel Xeon)."]}